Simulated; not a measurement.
{"formula": "CaYAuSe3", "space_group": "Pnma", "property": "Mössbauer parameters", "of": {"nucleus": "197Au"}, "method": {"name": "r²SCAN", "program": "dft", "known_error": "Those of linear gold(I) were 11 to 38% too small, and those of square-planar gold(III) up to 1.9 mm/s off, most of all where the measured one is near zero."}, "notes": ["Spin–orbit coupling is left out, which can move the gradients at and beside Au. In our tests it moved some heavy elements' by next to nothing, and Bi's in Bi₂Se₃ by over half."], "structure": {"cell": {"a": 13.516, "b": 4.033, "c": 10.853}, "sites": [["Ca", "4c", 0.2234, 0.25, 0.0551], ["Y", "4c", 0.0065, 0.25, 0.3247], ["Au", "4c", 0.014, 0.25, 0.9063], ["Se", "4c", 0.1121, 0.25, 0.5566], ["Se", "4c", 0.3584, 0.25, 0.7386], ["Se", "4c", 0.3621, 0.25, 0.3712]], "relaxed_in": "r²SCAN", "starting_structure": "a calculated one from the Open Quantum Materials Database"}, "values": {"sites": {"Au": {"isomer_shift_mm_per_s": null, "quadrupole_splitting_mm_per_s": 2.03, "Vzz_1e21_V_per_m2": 19.1, "asymmetry": 0.1, "Vzz_axis": "at 73° to its shortest bond (to Se)"}}}, "ground_state": {"method": "r²SCAN", "program": "dft", "energy_above_hull_meV_per_atom": 68, "magnetic_order": "none"}, "notes_on_the_results": {"notes": ["The parameters are for atoms at rest. Velocities are for the γ ray of 77.3 keV. The splitting has the sign of eQVzz, for the ground level's tabulated quadrupole moment Q of +547 mb (Stone, IAEA, INDC(NDS)-0833, 2021).", "At Au the isomer shift comes out as −0.81 mm/s.", "By Löwdin's projections in the DFT code, Au's d orbitals hold 9.73 electrons, and dxy + dx²−y² − (dxz + dyz)/2 − dz² is −0.01, with z along the axis of Vzz. These counts move charge from anions to cations, so they compare only between sites with like neighbours, and to about 0.03 electron. A positive imbalance makes Vzz more positive, but uneven p orbitals, which aren't counted, often outweigh it.", "The isomer shift is against a source in Pt, from the density at the nucleus by a straight line that is fitted to the measured shifts of 12 sites. It misses those by nearly a fifth of their range, so the shift isn't given as a value.", "The remaining notes are on the crystal's structure and ground state.", "At its size, the gap in r²SCAN is typically 20 to 40% too narrow, by our tests, and can be under half the real one."]}, "run_times": {"this_property": ["r²SCAN single point with electric field gradients (24 atoms, 72 k-points): 2.1 min on 4 vCPUs (Intel Xeon).", "r²SCAN single point (24 atoms, 72 k-points): 44 s on 16 vCPUs (Intel Xeon).", "Together these used 20 vCPU-minutes."]}}